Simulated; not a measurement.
{"formula": "OsO4", "space_group": "C2/c", "property": "relaxed structure and ground state", "method": {"name": "LAK", "program": "VASP 6.6.1", "in_general": "The crystal is relaxed with density functional theory in VASP, a plane-wave PAW code, using LAK, a meta-GGA functional, with spin. DFT starts from a learned potential's guess (PET-MAD or PET-OMat) where that lies near the starting structure, and from the starting structure too where the guess goes far. A few collinear magnetic orders are tried wherever a moment survives, and the relaxation keeps the starting symmetry unless such an order lowers it. All this is at 0 K, for perfectly ordered crystals, without zero-point energy, spin–orbit coupling, a Hubbard U or long-range dispersion forces. VASP gives the energies, forces and stresses, and our own optimiser moves the atoms and the cell, with the stress corrected for the finite cutoff.", "caveats": ["An early structure has it in C2. This is the later one, in C2/c."]}, "values": {"volume_Å3_per_atom": 15.02, "density_g_per_cm3": 5.62, "formation_energy_eV_per_atom": -1.158, "band_gap_eV": 3.65, "least_direct_gap_eV": 3.73, "magnetic_order": "none"}, "structure": {"cell": {"a": 9.172, "b": 4.371, "c": 8.377, "beta": 116.59}, "sites": [["Os", "4e", 0, 0.2448, 0.25], ["O", "8f", 0.1188, 0.0189, 0.4262], ["O", "8f", 0.1205, 0.4705, 0.1926]], "relaxed_in": "LAK", "starting_structure": "a calculated one from the Materials Project", "before_relaxation": {"space_group": "C2/c", "cell": {"a": 9.322, "b": 4.436, "c": 8.466, "beta": 116.43}, "sites": [["Os", "4e", 0, 0.2467, 0.25], ["O", "8f", 0.1172, 0.0232, 0.4252], ["O", "8f", 0.1192, 0.47, 0.1927]]}}, "notes_on_the_results": {"notes": ["Relaxed OsO₄: space group C2/c, 10 atoms in the primitive cell, 15.02 Å³ per atom, 5.62 g/cm³", "Neighbours: Os has 4 O at 1.70 Å [OsO₄ tetrahedron]. O1 has 1 Os at 1.70 Å. O2 has 1 Os at 1.70 Å.", "The strongest bonds, judged by their lengths, form separate OsO₄ groups, and the shortest contact between those is O–O at 2.95 Å.", "Formation energy: −1.158 eV per atom, from hcp Os (space group P6_3/mmc) and O₂ molecules.", "Magnetism: no moments survive from a start with parallel spins.", "Band gap (LAK): 3.65 eV, indirect, from the zone-boundary point k = (0.5, 0.5, −0.5) to a point near k = (1, 0.02, 0). The least direct gap is 3.73 eV, at a point near k = (0.76, 0, 0.04). Here k is in the reciprocal axes of the conventional cell."]}, "run_times": {"this_calculation": ["VASP, LAK single point (10 atoms, 30 k-points, spin-polarised, light settings): 2.1 min on 4 vCPUs (AMD EPYC).", "The learned potential PET-OMat, finite-difference Hessian to precondition DFT's relaxation, 2 runs (10 atoms): 7 to 8 s each on 4 vCPUs (AMD EPYC).", "VASP, LAK relaxation (10 atoms, 30 k-points, 7 steps): 12 min on 4 vCPUs (AMD EPYC).", "VASP, LAK relaxation (10 atoms, 144 k-points, 3 steps): 2.4 min on 16 vCPUs (Intel Xeon).", "VASP, LAK single point with band energies (10 atoms, 64 k-points, bands at 228 k-points): 16 min on 4 vCPUs (AMD EPYC).", "Together these used 2.7 vCPU-hours."]}}